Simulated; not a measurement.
{"formula": "Ga2SnBi", "space_group": "P2_1/m", "property": "plasma frequency and Fermi velocity", "method": {"name": "r²SCAN+rVV10", "program": "The DFT code and BoltzTraP2 26.3.1", "known_error": "In our tests on 28 metals, its plasma frequencies missed the measured ones by 13% in the median and were mostly too high, most of all in the magnets Fe and FeSn, at 1.7 and 2.6 times the measured."}, "notes": ["BoltzTraP2 interpolated the bands from 5858 irreducible k-points. The sums over the Fermi surface are at 300 K, without spin–orbit coupling. The plasma frequency is Drude's, unscreened. All electrons are taken to have one mean free path λ, which isn't calculated. Correlations that make electrons heavier are left out."], "caution": "The crystal's structure or ground state is in some doubt; see the notes after the results.", "values": {"plasma_frequency_eV": 7.64, "rms_fermi_velocity_1e5_m_per_s": 11.5, "resistivity_times_mean_free_path_1e-16_ohm_m2": 10.2, "lowest_plasma_frequency_eV": 7.14, "highest_plasma_frequency_eV": 8.12, "resistivity_times_mean_free_path_along_best_axis_1e-16_ohm_m2": 9.17, "resistivity_times_mean_free_path_along_worst_axis_1e-16_ohm_m2": 11.7}, "structure": {"cell": {"a": 5.87, "b": 4.168, "c": 8.234, "beta": 98.58}, "sites": [["Ga", "2e", 0.2322, 0.25, 0.3508], ["Ga", "2e", 0.8178, 0.25, 0.4529], ["Sn", "2e", 0.4732, 0.25, 0.7406], ["Bi", "2e", 0.8364, 0.25, 0.0706]], "relaxed_in": "r²SCAN+rVV10", "starting_structure": "a calculated one from the Alexandria database"}, "ground_state": {"method": "r²SCAN+rVV10", "program": "dft", "energy_above_hull_meV_per_atom": 123, "magnetic_order": "none"}, "notes_on_the_results": {"notes": ["The plasma frequency is 8.12 eV along [10−1], 7.64 at 18° from [101] and 7.14 along b, with a root mean square of 7.64. On their own k-mesh, these sums have 0.42 states per eV and atom at the Fermi level.", "The resistivity times λ is 9.17 × 10⁻¹⁶ Ω m² at 3° from [10−1], 10.1 at 22° from [101] and 11.7 along b, with a harmonic mean of 10.2.", "The remaining notes are on the crystal's structure and ground state.", "The crystal's relaxation moved far from the starting structure.", "Started from a learned potential's guess instead, DFT relaxes the crystal into another form, with space group P2_1/m and 25.40 Å³ per atom, which is 56 meV per atom lower, and which the energy above the hull doesn't count."]}, "run_times": {"this_property": ["r²SCAN+rVV10 single point with band energies, 11 runs (8 atoms, 240 k-points): from 10 s (bands at 117 k-points) to 53 s (bands at 1,952 k-points) on 16 vCPUs (AMD EPYC), summing to 4.8 min.", "BoltzTraP2, band interpolation and Boltzmann transport, 4 runs (8 atoms): from 13 s (6 bands, 117 irreducible k-points) to 31 s (7 bands, 2,100 irreducible k-points) on 4 vCPUs (AMD EPYC), summing to 73 s.", "BoltzTraP2, band interpolation and Boltzmann transport (8 atoms, 7 bands, 5,858 irreducible k-points): 3.5 min on 32 vCPUs (AMD EPYC).", "Together these used 3.2 vCPU-hours."]}}